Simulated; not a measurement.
{"formula": "KPbCu2Br6", "space_group": "P1", "property": "relaxed structure and formation energy", "method": {"name": "r²SCAN+rVV10", "program": "dft", "known_error": "On compounds with a large volume per atom in our tests, it missed measured formation enthalpies by 0.06 eV per atom and volumes by 1.7% on average. Its competing phases and elements may have used any of our builds. Put on one zero, their energies agreed within 0.13 meV per atom in nine of ten, but about one magnetic run in fifty ended in another state."}, "notes": ["DFT took every step of the relaxation. No distortion of lower symmetry was looked for, except any that an order of spins or orbitals brings, so the crystal may be unstable against one.", "The values with spin–orbit coupling rest on a further run, with no atom moved and the spins started along c. All the others leave it out. In our tests on four compounds of Pb, formation energies lay 0.12 eV per atom below measured enthalpies on average without the coupling, and 0.03 below with it.", "The hull is built from a list of measured and predicted phases of these elements, in the same method. Most of those were relaxed by a learned potential and then loosely by DFT, which in a few left the potential's cell as it was.", "In our tests the cohesive energies of 22 transition metals missed by 0.4 eV per atom on average, and a compound carries its elements' errors in proportion.", "Without spin–orbit coupling, which lowers free atoms of Tl, Pb, Bi and Po, the cohesive energy is too high.", "The states at the Fermi level are averaged over about 0.1 eV.", "A label such as Cu1 counts that element's sites, in the structure's order.", "The formation energy is relative to bcc K, fcc Pb, fcc Cu and solid Br₂.", "Our list of phases has no other structure of this formula, so none was compared.", "r²SCAN binds monovalent Cu in halides too weakly against divalent Cu and the metal, by 0.3 to 0.5 eV for each Cu atom in our tests against measurement. So it makes the real CuCl, CuBr and CuI unstable, and halides with less Cu too stable.", "Without a U, r²SCAN+rVV10 can turn an insulating oxide or halide with moments into a metal.", "r²SCAN+rVV10 can give a metal moments that are too large, or that the real one lacks, and can choose the wrong order."], "caution": "Some of these results are doubtful; see the notes after them.", "values": {"formation_energy_eV_per_atom": -0.882, "energy_above_hull_meV_per_atom": 45, "cohesive_energy_eV_per_atom": 3.0, "band_gap_eV": 0.0, "states_at_fermi_level_per_eV_per_atom": 0.13, "unenhanced_sommerfeld_coefficient_mJ_per_K2_per_mol_of_atoms": 0.3, "density_g_per_cm3": 5.32, "volume_Å3_per_atom": 26.64, "magnetic_order": "ferromagnetic", "kind_of_order_is_decided_in_this_method": true, "net_moment_μB_per_formula_unit": 1.0, "formation_energy_with_spin_orbit_eV_per_atom": -0.852, "band_gap_with_spin_orbit_eV": 0.0, "states_at_fermi_level_with_spin_orbit_per_eV_per_atom": 0.13, "dimensions_of_bonding": 3, "is_polar": true, "nearest_neighbours_Å": {"Cu–Br": 2.43, "Pb–Br": 2.98, "K–Br": 3.15}, "neighbours": {"K": "12 Br at 3.15 to 4.18 Å [distorted KBr₁₂ cuboctahedron]", "Pb": "6 Br at 2.98 to 3.19 Å", "Cu1 and Cu2": "6 Br at 2.43 to 2.85 Å [CuBr₆ octahedron, uneven bonds, angles 82 to 96°]", "Br1": "2 Cu at 2.43 and 2.85 Å (147° apart), 1 Pb at 3.19 Å and 2 K at 3.68 and 3.74 Å", "Br2": "2 Cu at 2.56 and 2.70 Å (163° apart), 1 Pb at 2.98 Å and 2 K at 3.36 and 3.65 Å", "Br3": "2 Cu at 2.43 and 2.78 Å (152° apart), 1 K at 3.15 Å and 1 Pb at 3.16 Å", "Br4": "2 Cu at 2.48 and 2.80 Å (155° apart), 1 Pb at 3.19 Å and 2 K at 3.27 and 3.92 Å", "Br5 and Br6": "2 Cu at 2.50 to 2.73 Å (Cu–Br–Cu 154 to 161°), 1 Pb at 2.99 to 3.18 Å and 2 K (1 at 3.31 to 3.33 and 1 at 4.06 to 4.10 Å)"}, "lowest_mixture_of_other_formulas": [{"formula": "KPb2Br5", "space_group": "P2_1/c", "share_of_atoms": 0.4, "formation_energy_eV_per_atom": -1.308, "structure_is_from": "the Materials Project"}, {"formula": "Cu3Br4", "space_group": "P-43m", "share_of_atoms": 0.35, "formation_energy_eV_per_atom": -0.405, "structure_is_from": "OQMD"}, {"formula": "KCuBr3", "space_group": "P2_1/c", "share_of_atoms": 0.25, "formation_energy_eV_per_atom": -1.048, "structure_is_by_analogy": true}], "energy_above_that_mixture_meV_per_atom": 45}, "structure": {"cell": {"a": 7.14, "b": 6.993, "c": 7.408, "alpha": 90.76, "beta": 119.78, "gamma": 118.54}, "sites": [["K", "1a", 0, 0, 0], ["Pb", "1a", -0.0068, 0.5248, 0.4395], ["Cu", "1a", 0.4816, 0.2386, 0.7323], ["Cu", "1a", 0.4934, 0.7407, 0.241], ["Br", "1a", 0.3937, 0.4827, 0.8676], ["Br", "1a", -0.0004, 0.5212, 0.0405], ["Br", "1a", 0.5298, 0.9688, 0.5795], ["Br", "1a", 0.5059, 0.0415, 0.0633], ["Br", "1a", 0.5201, 0.4578, 0.4382], ["Br", "1a", 0.9762, 0.944, 0.4356]], "relaxed_in": "r²SCAN+rVV10", "before_relaxation": {"source": "a calculated one from the Alexandria database", "space_group": "P1", "cell": {"a": 7.157, "b": 7.388, "c": 8.894, "alpha": 92.07, "beta": 112.55, "gamma": 117.52}, "sites": [["K", "1a", 0, 0, 0], ["Pb", "1a", 0.0003, 0.5025, 0.4997], ["Cu", "1a", 0.4825, 0.2331, 0.72], ["Cu", "1a", 0.5138, 0.7709, 0.2759], ["Br", "1a", 0.1674, 0.2561, 0.7294], ["Br", "1a", 0.2134, 0.4529, 0.2734], ["Br", "1a", 0.4572, 0.9098, 0.7433], ["Br", "1a", 0.5457, 0.0965, 0.2519], ["Br", "1a", 0.7766, 0.552, 0.7169], ["Br", "1a", 0.8338, 0.751, 0.2728]]}}, "notes_on_the_results": {"notes": ["The crystal's relaxation moved far from the starting structure.", "Through its 6 Br, Pb shares edges with 4 Cu, and corners with 4 Cu. Through its 6 Br, each Cu shares edges with 2 Pb, and corners with 2 Pb and 6 Cu (Cu–Br–Cu 147 to 163°). That count leaves out K.", "It has no gap, as the valence and conduction bands overlap, by at least 0.41 eV.", "With spin–orbit coupling it has no gap, as the valence and conduction bands, of both spins together, overlap by at least 0.41 eV. Without it there is none, as they overlap by at least 0.41 eV. The two overlaps come from different k-points, so a change in them needn't all be the coupling's."]}, "run_times": {"relaxation_and_ground_state": ["The learned potential PET-MAD, first guess at the structure, which DFT may not use (10 atoms): 13 s on 4 vCPUs (Intel Xeon).", "r²SCAN+rVV10 single point, 62 runs: from 8 s (10 atoms, 32 k-points, spin-polarised) to 5.2 min (20 atoms, 216 k-points, spin-polarised) on 16 vCPUs, summing to 43 min.", "r²SCAN+rVV10 relaxation, 5 runs (10 atoms, spin-polarised): from 20 s (60 k-points, 2 steps) to 2.7 min (5×5×5 k-mesh, 16 steps) on 16 vCPUs (Intel Xeon), summing to 5.5 min.", "r²SCAN+rVV10 single point with band energies, 4 runs (10 atoms, 432 k-points, spin-polarised): from 58 s (bands at 14 k-points) to 1.7 min (bands at 454 k-points) on 16 vCPUs (Intel Xeon), summing to 5.1 min.", "r²SCAN+rVV10 single point with density of states (10 atoms, 80 k-points, 640-point k-mesh for the density of states, spin-polarised): 36 s on 16 vCPUs (Intel Xeon).", "r²SCAN+rVV10+SOC single point with density of states (10 atoms, 80 k-points, 640-point k-mesh for the density of states): 2.2 min on 16 vCPUs (Intel Xeon).", "r²SCAN+rVV10+SOC single point with band energies (10 atoms, 80 k-points, bands at 16 k-points): 67 s on 16 vCPUs (Intel Xeon).", "Together these used 15 vCPU-hours."]}}